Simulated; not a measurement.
{"formula": "MgPd5Pt6", "space_group": "Immm", "property": "relaxed structure and formation energy", "method": {"name": "r²SCAN", "program": "dft", "known_error": "On alloys and other crystals with few anions or none in our tests, it missed measured formation enthalpies by 0.05 eV per atom and volumes by 1.5% on average. Its competing phases and elements may have used any of our builds. Put on one zero, their energies agreed within 0.13 meV per atom in nine of ten, but about one magnetic run in fifty ended in another state."}, "notes": ["A learned potential took the relaxation's first steps, and DFT finished it. No distortion of lower symmetry was looked for, except any that an order of spins or orbitals brings, so the crystal may be unstable against one.", "The values with spin–orbit coupling rest on a further run, with no atom moved. All the others leave it out.", "The hull is built from a list of measured and predicted phases of these elements, in the same method. Most of those were relaxed by a learned potential and then loosely by DFT, which in a few left the potential's cell as it was.", "In our tests the cohesive energies of 22 transition metals missed by 0.4 eV per atom on average, and a compound carries its elements' errors in proportion.", "The states at the Fermi level are averaged over about 0.1 eV.", "A label such as Pd1 counts that element's sites, in the structure's order.", "The formation energy is relative to hcp Mg, fcc Pd (ferromagnetic in r²SCAN, unlike the real metal; the moments lower that metal by about 10 meV per Pd atom) and fcc Pt.", "Our list of phases has no other structure of this formula, so none was compared."], "values": {"formation_energy_eV_per_atom": -0.221, "energy_above_hull_meV_per_atom": 22, "cohesive_energy_eV_per_atom": 4.91, "band_gap_eV": 0.0, "states_at_fermi_level_per_eV_per_atom": 1.49, "unenhanced_sommerfeld_coefficient_mJ_per_K2_per_mol_of_atoms": 3.51, "density_g_per_cm3": 15.83, "volume_Å3_per_atom": 15.09, "magnetic_order": "none", "formation_energy_with_spin_orbit_eV_per_atom": -0.218, "band_gap_with_spin_orbit_eV": 0.0, "states_at_fermi_level_with_spin_orbit_per_eV_per_atom": 1.43, "dimensions_of_bonding": 3, "is_polar": false, "nearest_neighbours_Å": {"Mg–Pd": 2.73, "Pd–Pt": 2.75, "Pd–Pd": 2.76, "Pt–Pt": 2.76}, "neighbours": {"Mg": "4 Pd at 2.73 Å and 8 Pt at 2.78 Å [cuboctahedron]", "Pd1": "4 Pd at 2.76 Å and 8 Pt at 2.78 Å [cuboctahedron]", "Pd2": "4 Pd (2 at 2.76 and 2 at 2.79 Å) and 8 Pt (6 at 2.78 and 2 at 2.79 Å) [cuboctahedron]", "Pd3": "2 Mg at 2.73 Å, 8 Pt (2 at 2.75, 4 at 2.78 and 2 at 2.82 Å) and 2 Pd at 2.79 Å [cuboctahedron]", "Pt1": "6 Pd (2 at 2.75 and 4 at 2.78 Å), 4 Pt at 2.76 Å and 2 Mg at 2.78 Å [cuboctahedron]", "Pt2": "4 Pt at 2.76 Å, 1 Mg at 2.78 Å and 7 Pd (5 at 2.78, 1 at 2.79 and 1 at 2.82 Å) [cuboctahedron]"}, "shortest_distances_of_other_pairs_Å": {"Mg–Mg": 3.9}, "lowest_mixture_of_other_formulas": [{"formula": "MgPd2Pt5", "space_group": "I4/mmm", "share_of_atoms": 0.667, "formation_energy_eV_per_atom": -0.351, "structure_is_from": "Alexandria"}, {"formula": "Pd3Pt", "space_group": "Cmmm", "share_of_atoms": 0.333, "formation_energy_eV_per_atom": -0.026, "structure_is_by_analogy": true}], "energy_above_that_mixture_meV_per_atom": 22}, "structure": {"cell": {"a": 3.897, "b": 7.937, "c": 11.71}, "sites": [["Mg", "2a", 0, 0, 0], ["Pd", "2d", 0.5, 0, 0.5], ["Pd", "4i", 0, 0, 0.3336], ["Pd", "4j", 0.5, 0, 0.1627], ["Pt", "4h", 0, 0.2502, 0.5], ["Pt", "8l", 0, 0.2498, 0.1663]], "relaxed_in": "r²SCAN", "before_relaxation": {"source": "a calculated one from the Alexandria database", "space_group": "Immm", "cell": {"a": 3.935, "b": 8.001, "c": 11.799}, "sites": [["Mg", "2a", 0, 0, 0], ["Pd", "2d", 0.5, 0, 0.5], ["Pd", "4i", 0, 0, 0.3335], ["Pd", "4j", 0.5, 0, 0.1625], ["Pt", "4h", 0, 0.2499, 0.5], ["Pt", "8l", 0, 0.2499, 0.1664]]}}, "notes_on_the_results": {"notes": ["The relaxed crystal is itself among the listed phases, one from Alexandria.", "No lower state came from starting with parallel or opposed spins. The first, coarse run had moments, which died in the relaxation."]}, "run_times": {"relaxation_and_ground_state": ["The learned potential PET-MAD, first guess at the structure, which DFT may not use (12 atoms): 13 s on 4 vCPUs (AMD EPYC).", "r²SCAN single point, 17 runs (12 atoms): from 14 s (189 k-points, light settings) to 46 s (189 k-points, spin-polarised, light settings) on 4 vCPUs (AMD EPYC), summing to 9.5 min.", "r²SCAN single point, 4 runs: from 11 s (12 atoms, 540 k-points) to 29 s (24 atoms, 144 k-points, spin-polarised, light settings) on 16 vCPUs (AMD EPYC), summing to 82 s.", "r²SCAN relaxation, 3 runs (12 atoms): from 21 s (540 k-points, 4 steps) to 39 s (288 k-points, spin-polarised, 5 steps) on 16 vCPUs (AMD EPYC), summing to 96 s.", "r²SCAN single point with band energies (12 atoms, 288 k-points, bands at 192 k-points): 18 s on 16 vCPUs (AMD EPYC).", "r²SCAN single point with density of states (12 atoms, 128 k-points, 1,024-point k-mesh for the density of states): 16 s on 16 vCPUs (AMD EPYC).", "r²SCAN+SOC single point with density of states (12 atoms, 128 k-points, 1,024-point k-mesh for the density of states): 44 s on 16 vCPUs (AMD EPYC).", "Together these used 1.8 vCPU-hours."]}}